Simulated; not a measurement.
{"formula": "Ti7TaC8", "space_group": "Fm-3m", "property": "dilute substitutional solute", "of": {"solute": "Si"}, "method": {"name": "r²SCAN supercell, relaxed in a fixed cell and corrected for its strain", "program": "dft", "known_error": "In pure non-magnetic metals, plain r²SCAN missed 22 measured heats of solution by 0.13 eV on average and up to 0.5, 32 changes of volume by 0.6 Å³ and up to 3.8, with transition metals' the worst, and 18 bindings with a vacancy by 0.07 eV and up to 0.2, and all three heats at saturation were 0.3 to 0.7 eV too high; no compound was checked."}, "notes": ["One atom of Si took the place of one of C or Ta or Ti in a supercell of 96 atoms that repeats every 10.6 Å, and the atoms were relaxed in the fixed cell. Each of five unlike sites was calculated.", "No site between the atoms was calculated. Each relaxation kept its starting symmetry, so a lower form with less would have been missed. Zero-point motion and the entropy of vibrations are left out.", "An element's sites are numbered in the order in which the structure lists them.", "The values leave out spin–orbit coupling."], "caution": "Some of these results are doubtful; see the notes after them.", "structure": {"cell": {"a": 8.693}, "sites": [["Ti", "4a", 0, 0, 0], ["Ti", "24d", 0, 0.25, 0.25], ["Ta", "4b", 0.5, 0.5, 0.5], ["C", "8c", 0.25, 0.25, 0.25], ["C", "24e", 0.2489, 0, 0]], "relaxed_in": "r²SCAN", "starting_structure": "an ordered model of a disordered alloy, made by putting other elements into a structure from the Materials Project or the Crystallography Open Database and relaxing it with the learned potential PET-OMat"}, "values": {"replaces": "C", "site": ["C", "8c", 0.25, 0.25, 0.25], "heat_of_solution_from_its_element_eV": 2.36, "chemical_potential_of_the_replaced_atom_for_that_heat_from_its_element_eV": -1.02, "heat_of_solution_at_saturation_eV": 3.02, "change_of_volume_Å3_per_solute_atom": 10.5}, "ground_state": {"method": "r²SCAN", "program": "dft", "energy_above_hull_meV_per_atom": 0, "magnetic_order": "none"}, "notes_on_the_results": {"notes": ["Its heat of solution on C1 is 2.36 eV, counted from Si (space group Fd-3m). That is for the growth of the host that favours the solute most, with a chemical potential, counted from the element at 0 K, of −1.02 eV for C, in equilibrium with solid Ti₅TaC₆ from Alexandria and solid Ti₆C₅ from Alexandria. It would be 2.44 eV on Ta, 2.52 eV on Ti1, 2.57 eV on Ti2 and 2.71 eV on C2, in the growth that favours each. So those differences aren't site preferences. In a growth in which the host is poorest in C, the Si prefers the site of C1 to that of Ti1 by 1.18 eV. In a growth in which the host is poorest in Ta, the Si prefers the site of Ta to that of Ti1 by 0.09 eV. In a growth in which the host is poorest in Ti, the Si prefers the site of Ti1 to that of Ta by 0.02 eV. At saturation the heat on C1 is 3.02 eV, with chemical potentials, counted from the elements at 0 K, of −0.12 eV for Si and −0.48 eV for C, in equilibrium with solid Ti₅TaC₆ from Alexandria and solid Ti₃SiC₂ from the Materials Project. That heat depends on how stable solid Ti₅TaC₆ really is, for which only a predicted structure was used. The higher that is, the less dissolves.", "Relaxing moves the nearest atoms: 6 Ti by 0.16 Å outwards on average. By the cell's stress and the host's bulk modulus, each atom of Si would swell the crystal by 10.5 Å³, or 102% of a mean atom's volume. For the fixed cell's strain, 0.06 eV has been taken off its energy there. For so large a misfit, larger cells changed the heats by up to 0.2 eV in our tests. No moment was put on the solute."]}, "run_times": {"this_property": ["Choice of a supercell: 1 s on 16 vCPUs (AMD EPYC).", "r²SCAN single point (16 atoms, 960 k-points): 2.0 min on 4 vCPUs (AMD EPYC 9R45).", "r²SCAN single point, 12 runs: from 51 s (16 atoms, 960 k-points) to 12 min (96 atoms, 160 k-points) on 16 vCPUs, summing to 38 min.", "r²SCAN relaxation in a fixed cell, 10 runs (96 atoms, 3×3×3 k-mesh): from 50 s (4 steps) to 4.1 min (6 steps) on 16 vCPUs, summing to 16 min.", "Together these used 15 vCPU-hours.", "Its runs, timed or not, include those on the perfect crystal, but not any shared ones behind its elements' energies and its competing phases."]}}